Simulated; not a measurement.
{"formula": "C7H3N3O4", "space_group": "Pbcn", "property": "relaxed structure and formation energy", "method": {"name": "r²SCAN+rVV10", "program": "dft", "known_error": "On molecular and organic crystals with hydrogen in our tests, none with a Hubbard U, it put 14 formation energies 0.1 eV per atom below their measured enthalpies, and made volumes 5% too small, on average. Its competing phases and elements may have used any of our builds. Put on one zero, their energies agreed within 0.13 meV per atom in nine of ten, but about one magnetic run in fifty ended in another state."}, "notes": ["The hull is built from a list of measured and predicted phases of these elements, in the same method. Most of those were relaxed by a learned potential and then loosely by DFT, which in a few left the potential's cell as it was.", "The cohesive energy is relative to free atoms, and not to free molecules.", "An organic compound can lie far above the hull and still keep, since its bonds change only over high barriers.", "The groups are judged by their atoms' distances, and leave out bonds to metals.", "A label such as C1 counts that element's sites, in the structure's order.", "The formation energy is relative to graphite, H₂ molecules, O₂ molecules and N₂ molecules.", "Our list of phases has no other structure of this formula, so none was compared.", "In a crystal of molecules, the gap in r²SCAN+rVV10 was typically 35 to 45% narrower than by G₀W₀ in our tests."], "values": {"formation_energy_eV_per_atom": 0.014, "energy_above_hull_meV_per_atom": 638, "cohesive_energy_eV_per_atom": 5.09, "band_gap_eV": 2.57, "gap_is_direct": false, "least_direct_gap_eV": 2.63, "density_g_per_cm3": 1.81, "volume_Å3_per_atom": 10.42, "magnetic_order": "none", "covalent_groups_of_non_metals_per_formula_unit": {"C7H3N3O4": 1}, "dimensions_of_bonding": 0, "is_polar": false, "nearest_neighbours_Å": {"C–H": 1.08, "C–N": 1.16, "O–N": 1.22, "C–C": 1.38}, "neighbours": {"C1": "1 N at 1.16 Å and 1 C at 1.42 Å (N–C–C 180°)", "C2 and C5": "1 H at 1.08 Å and 2 C at 1.38 to 1.39 Å (C–C–C 119 to 120°)", "C3": "3 C (2 at 1.40 and 1 at 1.42 Å)", "C4": "2 C at 1.38 and 1.40 Å and 1 N at 1.46 Å", "H1 and H2": "1 C at 1.08 Å", "O1 and O2": "1 N at 1.22 to 1.23 Å", "N1": "1 C at 1.16 Å", "N2": "2 O at 1.22 and 1.23 Å (125° apart) and 1 C at 1.46 Å"}, "lowest_mixture_of_other_formulas": [{"formula": "C3H3O3N3", "space_group": "C2/c", "share_of_atoms": 0.706, "formation_energy_eV_per_atom": -0.711, "structure_is_from": "the Materials Project"}, {"formula": "C", "share_of_atoms": 0.206}, {"formula": "CO2", "space_group": "Pa-3", "share_of_atoms": 0.088, "formation_energy_eV_per_atom": -1.384, "structure_is_from": "the Materials Project"}], "energy_above_that_mixture_meV_per_atom": 638}, "structure": {"cell": {"a": 12.772, "b": 8.985, "c": 6.173}, "sites": [["C", "4c", 0, 0.0244, 0.25], ["C", "4c", 0, 0.5518, 0.25], ["C", "4c", 0, 0.8663, 0.25], ["C", "8d", 0.0916, 0.2168, 0.7191], ["C", "8d", 0.0931, 0.3707, 0.7237], ["H", "4c", 0, 0.4312, 0.25], ["H", "8d", 0.1668, 0.4277, 0.6991], ["O", "8d", 0.1864, 0.025, 0.5693], ["O", "8d", 0.2288, 0.2999, 0.2352], ["N", "4c", 0, 0.153, 0.25], ["N", "8d", 0.1905, 0.1415, 0.6721]], "relaxed_in": "r²SCAN+rVV10", "before_relaxation": {"source": "a measured one from the Crystallography Open Database", "space_group": "Pbcn", "cell": {"a": 13.081, "b": 9.027, "c": 6.545}, "sites": [["C", "4c", 0, 0.0277, 0.25], ["C", "4c", 0, 0.5566, 0.25], ["C", "4c", 0, 0.867, 0.25], ["C", "8d", 0.0892, 0.2149, 0.7206], ["C", "8d", 0.0901, 0.3676, 0.7238], ["H", "4c", 0, 0.457, 0.25], ["H", "8d", 0.153, 0.412, 0.703], ["O", "8d", 0.1837, 0.025, 0.5799], ["O", "8d", 0.236, 0.3048, 0.246], ["N", "4c", 0, 0.1532, 0.25], ["N", "8d", 0.1863, 0.1392, 0.6797]]}}, "measured": ["Measured at an unlisted temperature: a = 13.081 Å, b = 9.027 Å and c = 6.545 Å (Britton and Cramer, Acta Crystallographica B, 1996; COD 2101482). The relaxed volume is 8.3% smaller. In the measured cell, the relaxed fractional coordinates put every atom but H within 0.13 Å of its measured place, and every H within 0.24 Å. A measured place of H is often rough, above all where it was found with X-rays, which hardly see H and put it too near the atom that it is bonded to."], "notes_on_the_results": {"notes": ["DFT reaches this structure both by itself and after a learned potential has taken the relaxation's first steps. No distortion of lower symmetry was looked for, except any that an order of spins or orbitals brings, so the crystal may be unstable against one.", "Its volume ends 8% smaller than in the measured structure from which it began. The calculation leaves out thermal and zero-point expansion.", "The strongest bonds, judged by their lengths, form separate C₇H₃O₄N₃ groups, and the shortest contact between those is H–O at 2.22 Å. Between atoms other than H it is O–N at 2.87 Å.", "No moments survive from a start with parallel spins.", "The band gap is indirect, from the zone-boundary point k = (0, 0.5, 0) to a point near k = (0, 0, 0.2). The least direct gap lies at a point near k = (0, 0.47, 0). Here k is in the reciprocal axes of the conventional cell."]}, "run_times": {"relaxation_and_ground_state": ["The learned potential PET-MAD, first guess at the structure, which DFT may not use (68 atoms): 24 s on 4 vCPUs (AMD EPYC).", "r²SCAN+rVV10 single point, 2 runs (68 atoms, 12 k-points, spin-polarised): 21 to 32 s each on 16 vCPUs (Intel Xeon).", "r²SCAN+rVV10 relaxation, 4 runs (68 atoms): from 13 s (12 k-points, 8 steps) to 54 s (12 k-points, 11 steps) on 16 vCPUs, summing to 1.8 min.", "r²SCAN+rVV10 single point with band energies, 3 runs (68 atoms, 12 k-points): from 15 s (bands at 7 k-points) to 25 s (bands at 37 k-points) on 16 vCPUs (Intel Xeon), summing to 62 s.", "Together these used 61 vCPU-minutes."]}}